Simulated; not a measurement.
{"formula": "La5Ir2Sn2", "space_group": "Cmce", "property": "Bader charges", "method": {"name": "r²SCAN, with Bader's analysis of the density", "program": "our DFT code", "known_error": "In our tests on over 100 crystals, our DFT code's and VASP's mean charges of an element differed by 0.01 e in the median, and by about 0.3 e at most, in perchlorates, where our DFT code's match a calculation with all the electrons."}, "notes": ["Sites are numbered by element in the order of the structure's list, and are given only where an element's atoms differ by 0.05 e or more.", "A Bader charge is not an oxidation state: in a salt it's usually smaller, and in an alloy it also counts how the atoms share the space.", "Our own script averages the atoms' charges, and gives any maximum of the density on a bond between two like atoms of a non-metal or metalloid to those atoms.", "Electrons between the atoms, as in an electride, count as an atom's unless the density has a maximum there.", "The values leave out spin–orbit coupling."], "structure": {"cell": {"a": 16.199, "b": 8.888, "c": 7.447}, "sites": [["La", "4a", 0, 0, 0], ["La", "16g", 0.1201, 0.1795, 0.3539], ["Ir", "8f", 0, 0.1206, 0.6381], ["Sn", "8d", 0.2116, 0, 0]], "relaxed_in": "r²SCAN", "starting_structure": "a calculated one from the Alexandria database"}, "values": {"mean_charges_e": {"La": 1.32, "Ir": -1.86, "Sn": -1.43}, "charges_of_unlike_sites_e": {"La1": 1.17, "La2": 1.35}, "mean_basin_volumes_Å3": {"La": 24.3, "Ir": 30.6, "Sn": 42.8}}, "ground_state": {"method": "r²SCAN", "program": "our DFT code", "energy_above_hull_meV_per_atom": 107, "magnetic_order": "none"}, "run_times": {"this_property": ["Our DFT code, r²SCAN single point with Bader charges (18 atoms, 160 k-points): 38 s on 16 vCPUs (Intel Xeon)."]}}